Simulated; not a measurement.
{"formula": "Hf2CoIr", "space_group": "Fm-3m", "property": "relaxed structure and formation energy", "method": {"name": "r²SCAN", "program": "our DFT code", "known_error": "On magnetic metals in our tests, it missed measured formation enthalpies by 0.08 eV per atom and volumes by 2% on average. Its competing phases and elements may have used one too. Put on one zero, their energies agreed within 0.13 meV per atom in nine of ten, but about one magnetic run in fifty ended in another state."}, "notes": ["A learned potential took the relaxation's first steps, and DFT finished it. No distortion of lower symmetry was looked for, except any that an order of spins or orbitals brings, so the crystal may be unstable against one.", "The values with spin–orbit coupling rest on a further run, with no atom moved and the spins started along c. All the others leave it out. In our tests on six compounds, our DFT code and VASP differed by 0.01 eV per atom on average in the coupling's effect on the formation energy.", "The hull is built from a list of measured and predicted phases of these elements, in the same method. Most of those were relaxed by a learned potential and then loosely by DFT, which in a few left the potential's cell as it was.", "In our tests the cohesive energies of 22 transition metals missed by 0.4 eV per atom on average, and a compound carries its elements' errors in proportion.", "The states at the Fermi level are averaged over about 0.1 eV.", "The formation energy is relative to hcp Hf, ferromagnetic fcc Co (lower in r²SCAN than its usual form) and fcc Ir.", "Our list of phases has no other structure of this formula, so none was compared.", "The relaxed crystal is itself among the listed phases, one from the Materials Project.", "r²SCAN puts the magnetic metals Cr, Fe and Co too low in energy beside many of their compounds, so one that has been made can seem unstable, most of all where that element is among its competing phases. In our tests, the formation energies of CoSb, Co₂P, Zr₂Co, HfCo₂, FeGe, FeSi and Cr₃Si lay about 0.1 to 0.2 eV per atom above measured ones, but those of Pt's alloys with Cr or Fe (CrPt₃, FePt, FePt₃ and Fe₃Pt) lay about as far below.", "r²SCAN can give a metal moments that are too large, or that the real one lacks, and can choose the wrong order."], "caution": "Some of these results are doubtful; see the notes after them.", "values": {"formation_energy_eV_per_atom": -0.741, "energy_above_hull_meV_per_atom": 0, "cohesive_energy_eV_per_atom": 6.89, "band_gap_eV": 0.0, "states_at_fermi_level_per_eV_per_atom": 0.29, "unenhanced_sommerfeld_coefficient_mJ_per_K2_per_mol_of_atoms": 0.68, "density_g_per_cm3": 15.02, "volume_Å3_per_atom": 16.81, "magnetic_order": "antiferromagnetic", "kind_of_order_is_decided_in_this_method": false, "net_moment_μB_per_formula_unit": 0.0, "formation_energy_with_spin_orbit_eV_per_atom": -0.757, "band_gap_with_spin_orbit_eV": 0.0, "states_at_fermi_level_with_spin_orbit_per_eV_per_atom": 0.26, "dimensions_of_bonding": 3, "is_polar": false, "nearest_neighbours_Å": {"Hf–Co": 2.79, "Hf–Ir": 2.79}, "neighbours": {"Hf": "4 Ir at 2.79 Å, 4 Co at 2.79 Å and 6 Hf at 3.23 Å", "Co": "8 Hf at 2.79 Å and 6 Ir at 3.23 Å", "Ir": "8 Hf at 2.79 Å and 6 Co at 3.23 Å"}, "lowest_mixture_of_other_formulas": [{"formula": "HfCo", "space_group": "Pm-3m", "share_of_atoms": 0.5, "formation_energy_eV_per_atom": -0.412, "structure_is_from": "the Materials Project"}, {"formula": "HfIr", "space_group": "Cmcm", "share_of_atoms": 0.5, "formation_energy_eV_per_atom": -1.053, "structure_is_by_analogy": true}], "energy_above_that_mixture_meV_per_atom": -9}, "structure": {"cell": {"a": 6.455}, "sites": [["Hf", "8c", 0.25, 0.25, 0.25], ["Co", "4a", 0, 0, 0], ["Ir", "4b", 0.5, 0.5, 0.5]], "relaxed_in": "r²SCAN", "before_relaxation": {"source": "a calculated one from the Alexandria database", "space_group": "Fm-3m", "cell": {"a": 6.46}, "sites": [["Hf", "8c", 0.25, 0.25, 0.25], ["Co", "4a", 0, 0, 0], ["Ir", "4b", 0.5, 0.5, 0.5]]}}, "notes_on_the_results": {"notes": ["The magnetic order is undecided, since the lowest states are too close to rank with confidence.", "It has no gap, as the valence and conduction bands overlap, by at least 0.45 eV.", "With spin–orbit coupling it has no gap, as the valence and conduction bands overlap by at least 0.35 eV. Without it there is none, as they overlap by at least 0.45 eV. The two overlaps come from different k-points, so a change in them needn't all be the coupling's."]}, "run_times": {"relaxation_and_ground_state": ["Our DFT code, r²SCAN single point, 7 runs: from 6 s (4 atoms, 5×5×5 k-mesh, spin-polarised) to 19 s (8 atoms, 432 k-points, spin-polarised, light settings) on 4 vCPUs (AMD EPYC), summing to 80 s.", "Our DFT code, r²SCAN single point, 5 runs (spin-polarised): from 13 s (16 atoms, 216 k-points, light settings) to 58 s (16 atoms, 864 k-points) on 16 vCPUs (AMD EPYC), summing to 2.7 min.", "Our DFT code, r²SCAN relaxation (4 atoms, 8×8×8 k-mesh, spin-polarised, 5 steps): 10 s on 4 vCPUs (AMD EPYC).", "Our DFT code, r²SCAN relaxation, 5 runs (spin-polarised): from 14 s (4 atoms, 15×15×15 k-mesh, 4 steps) to 53 s (16 atoms, 128 k-points, 5 steps) on 16 vCPUs (AMD EPYC), summing to 2.4 min.", "Our DFT code, r²SCAN single point with band energies, 4 runs (8 atoms, 1,728 k-points, spin-polarised): from 29 s (bands at 180 k-points) to 52 s (bands at 525 k-points) on 16 vCPUs (AMD EPYC), summing to 2.5 min.", "Our DFT code, r²SCAN single point with density of states (8 atoms, 196 k-points, 1,568-point k-mesh for the density of states, spin-polarised): 11 s on 16 vCPUs (AMD EPYC).", "Our DFT code, r²SCAN+SOC single point with density of states (8 atoms, 196 k-points, 1,568-point k-mesh for the density of states): 6.1 min on 16 vCPUs (AMD EPYC).", "Our DFT code, r²SCAN+SOC single point with band energies (8 atoms, 196 k-points, bands at 11 k-points): 2.2 min on 16 vCPUs (AMD EPYC).", "Together these used 4.4 vCPU-hours."]}}